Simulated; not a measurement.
{"material": "amorphous Al₇₂Si₂₈ oxide", "family": "silicate glasses and oxynitrides", "design": {"base": "Al", "second": "Si", "second_percent": 28, "third": null, "third_percent": 0, "fourth": null, "fourth_percent": 0, "nitrogen": 0}, "nominal_atomic_percent": {"Al": 27.27, "O": 62.12, "Si": 10.61}, "method": "One cell of this glass, which learned potentials quenched from the melt and DFT then relaxed. One cell's values scatter about the glass's. Springs kept the hot anions from pairing. So fast a quench leaves more disorder than a real glass has, and the composition may really crystallise or unmix. VASP then calculated the cells in r²SCAN+rVV10 at one k-point, without spin. A cell counts as relaxed if no force is over 0.15 eV/Å. A learned potential proposes how the ions follow a strain or a field, and directions in which it slides are pinned. That can leave one cell's modulus a fifth too high. The moduli are Voigt's averages, an upper bound. Neighbours are counted within 1.32 times the cation's usual distance to its three nearest anions, and their means are over the cations. The mean bond length averages each kind of bond's median. The formation energy is from the elements' crystals and molecules, whose runs had their own cutoff and k-meshes, with no correction. The electrons' responses are plain r²SCAN's. The spectrum is of independent electrons on a finer mesh, with the empty bands raised by HSE06's shift. Tauc's line is fitted where α is 30,000 to 200,000 per cm, and no gap is given where it ends well below the cells' lowest transitions. The index is at 633 nm, from ε∞ in a finite field, with that spectrum's dispersion.", "check_against_measurements": {"summary": "Against measurements on dense films and bulk glasses of oxides and oxynitrides, this method's mean error, and its root-mean-square error in a change, were: density 1% low and 5% (45 cases); Young's modulus 18% low and 21% (29 cases); index 1% high and 3% (34 cases); dielectric constant κ 3% low and 37% (76 cases); Tauc gap 13% low and 23% (31 cases, and 1 with no value). Over amorphous materials of all sorts, they were 1% high and 2% for 50 bond lengths, and 1% high and 13% for 53 coordination numbers. No formation energy or thermal conductivity was compared.", "properties": {"density": {"bar": "met", "least_change_taken_as_resolved": "12%"}, "Young's modulus": {"bar": "missed, with an error in a change of 21% (23% among films), against a bar of 11% and 64% for predicting no change", "least_change_taken_as_resolved": "26%"}, "refractive index": {"bar": "missed, with an error in a change of 4.1% among films, against a bar of 3.5% and 19% for predicting no change", "least_change_taken_as_resolved": "7%"}, "dielectric constant κ": {"bar": "missed, with an error in a change of 37% (45% among films), against a bar of 15% and 90% for predicting no change", "least_change_taken_as_resolved": "57%"}, "Tauc gap": {"bar": "missed, with an error in a change of 23%, against a bar of 9% and 39% for predicting no change", "least_change_taken_as_resolved": "26%"}, "mean bond length": {"bar": "missed, with an error in a change of 2.7% among films, against a bar of 2% and 22% for predicting no change", "least_change_taken_as_resolved": "4%"}, "mean coordination number": {"bar": "missed, with an error in a change of 13% (15% among films), against a bar of 10% and 69% for predicting no change", "least_change_taken_as_resolved": "17%"}}}, "atoms_in_the_cell": {"Al": 28, "O": 62, "Si": 10}, "density_g_per_cm3": 3.068, "youngs_modulus_gpa": 134.813, "mean_coordination": 4.474, "mean_bond_length_angstrom": 1.769, "formation_energy_ev_per_atom": -3.11, "bulk_modulus_gpa": 96.274, "shear_modulus_gpa": 53.218, "failures": [], "structure_from_the_learned_potential": {"cubic_cell_side_angstrom": 10.32, "positions_angstrom": {"Al": [[0.48, 6.076, 3.371], [0.574, 2.033, 4.765], [2.463, 9.639, 1.02], [1.966, 2.592, 1.621], [6.615, 4.255, 2.588], [0.073, 6.891, 7.163], [3.778, 6.04, 3.466], [6.987, 9.442, 5.478], [9.758, 7.655, 1.303], [8.537, 4.031, 4.654], [6.093, 3.377, 10.247], [0.811, 2.803, 7.347], [8.858, 2.076, 9.432], [8.615, 4.333, 8.103], [6.01, 5.677, 4.956], [2.417, 4.923, 5.678], [2.031, 5.636, 0.668], [2.993, 4.1, 9.017], [1.905, 1.101, 9.369], [4.077, 8.207, 5.649], [7.813, 0.158, 1.395], [5.078, 9.382, 3.009], [4.751, 0.349, 8.942], [5.863, 7.944, 8.155], [2.579, 7.118, 8.038], [9.46, 9.769, 3.261], [5.025, 1.372, 1.56], [7.66, 9.923, 8.592]], "O": [[3.577, 2.452, 2.46], [7.129, 0.988, 5.683], [5.964, 5.466, 6.773], [1.718, 6.277, 6.69], [5.972, 9.421, 9.202], [7.275, 6.897, 4.785], [3.126, 10.212, 9.352], [0.404, 0.378, 8.929], [5.624, 2.943, 6.835], [2.057, 5.769, 3.998], [4.89, 1.593, 4.64], [3.454, 4.525, 7.208], [6.108, 2.781, 1.703], [1.829, 1.089, 0.8], [8.252, 1.164, 7.802], [8.505, 3.83, 2.677], [8.963, 8.788, 8.902], [5.413, 5.467, 3.201], [0.649, 2.74, 2.888], [1.185, 3.566, 5.793], [0.678, 8.676, 0.349], [6.996, 8.833, 7.086], [6.832, 4.136, 4.44], [4.142, 7.867, 7.463], [8.352, 3.513, 6.523], [7.89, 0.703, 10.101], [7.555, 3.404, 9.235], [0.005, 1.496, 6.483], [5.836, 7.46, 1.06], [9.878, 7.634, 3.294], [4.88, 0.554, 7.171], [3.971, 10.272, 1.923], [6.504, 6.633, 9.074], [9.5, 5.545, 4.467], [3.539, 3.873, 4.668], [8.428, 6.725, 0.702], [0.644, 6.169, 1.582], [8.865, 1.082, 2.528], [5.373, 9.181, 4.782], [2.238, 3.871, 0.434], [3.243, 8.1, 0.387], [2.473, 5.847, 9.286], [2.222, 2.556, 8.414], [8.252, 9.1, 4.361], [3.509, 5.889, 1.605], [4.165, 7.852, 2.885], [2.66, 9.103, 5.178], [9.961, 3.225, 8.525], [9.697, 2.586, 0.615], [9.698, 7.763, 5.893], [5.099, 1.689, 10.091], [9.114, 2.327, 4.688], [2.34, 1.352, 4.459], [4.844, 4.125, 9.085], [0.319, 0.142, 4.381], [8.842, 9.134, 1.715], [4.265, 6.525, 5.141], [1.064, 8.104, 8.189], [9.357, 5.833, 7.968], [1.714, 9.407, 2.662], [6.301, 0.104, 2.251], [6.535, 4.961, 0.832]], "Si": [[4.26, 7.338, 1.324], [5.586, 1.528, 6.122], [6.922, 6.461, 0.293], [9.423, 2.591, 2.17], [3.609, 2.404, 4.096], [5.075, 4.33, 7.424], [0.172, 9.115, 9.172], [8.643, 1.858, 6.32], [1.869, 9.996, 4.134], [8.805, 7.37, 4.64]]}}, "structure_relaxed_by_dft": {"cubic_cell_side_angstrom": 10.316, "positions_angstrom": {"Al": [[0.48, 6.079, 3.368], [0.573, 2.033, 4.758], [2.461, 9.634, 1.018], [1.96, 2.594, 1.619], [6.611, 4.246, 2.592], [0.077, 6.891, 7.159], [3.775, 6.041, 3.463], [6.987, 9.437, 5.475], [9.761, 7.655, 1.296], [8.533, 4.033, 4.658], [6.09, 3.372, 10.246], [0.817, 2.784, 7.34], [8.859, 2.07, 9.43], [8.616, 4.331, 8.104], [6.001, 5.671, 4.948], [2.41, 4.918, 5.677], [2.028, 5.638, 0.661], [2.993, 4.098, 9.014], [1.901, 1.105, 9.376], [4.075, 8.203, 5.649], [7.81, 0.154, 1.401], [5.072, 9.386, 3.017], [4.741, 0.346, 8.939], [5.868, 7.938, 8.151], [2.578, 7.122, 8.038], [9.472, 9.749, 3.256], [5.024, 1.37, 1.558], [7.654, 9.923, 8.594]], "O": [[3.573, 2.453, 2.452], [7.125, 0.989, 5.683], [5.962, 5.472, 6.766], [1.718, 6.279, 6.685], [5.968, 9.419, 9.202], [7.265, 6.898, 4.767], [3.117, 10.207, 9.357], [0.398, 0.389, 8.926], [5.625, 2.948, 6.829], [2.056, 5.76, 3.997], [4.892, 1.588, 4.633], [3.448, 4.523, 7.204], [6.113, 2.77, 1.703], [1.822, 1.085, 0.809], [8.246, 1.161, 7.8], [8.5, 3.833, 2.677], [8.953, 8.786, 8.903], [5.4, 5.446, 3.198], [0.649, 2.74, 2.891], [1.182, 3.558, 5.791], [0.682, 8.675, 0.344], [6.992, 8.836, 7.086], [6.828, 4.132, 4.443], [4.145, 7.861, 7.464], [8.349, 3.517, 6.521], [7.887, 0.705, 10.102], [7.555, 3.401, 9.231], [0.003, 1.484, 6.474], [5.842, 7.451, 1.06], [9.877, 7.638, 3.299], [4.874, 0.558, 7.172], [3.961, 10.273, 1.933], [6.501, 6.624, 9.069], [9.502, 5.544, 4.471], [3.537, 3.868, 4.677], [8.434, 6.717, 0.702], [0.649, 6.179, 1.584], [8.866, 1.077, 2.529], [5.371, 9.177, 4.787], [2.236, 3.871, 0.431], [3.244, 8.101, 0.383], [2.478, 5.845, 9.277], [2.224, 2.552, 8.413], [8.254, 9.102, 4.362], [3.505, 5.889, 1.602], [4.171, 7.85, 2.882], [2.661, 9.097, 5.175], [9.957, 3.212, 8.511], [9.698, 2.582, 0.615], [9.683, 7.77, 5.902], [5.089, 1.691, 10.082], [9.107, 2.33, 4.684], [2.34, 1.353, 4.449], [4.845, 4.121, 9.083], [0.322, 0.148, 4.376], [8.839, 9.125, 1.712], [4.266, 6.525, 5.136], [1.062, 8.105, 8.18], [9.362, 5.833, 7.978], [1.699, 9.392, 2.656], [6.294, 0.101, 2.248], [6.534, 4.951, 0.834]], "Si": [[4.262, 7.335, 1.32], [5.583, 1.532, 6.12], [6.926, 6.449, 0.294], [9.416, 2.591, 2.171], [3.611, 2.406, 4.09], [5.071, 4.334, 7.421], [0.169, 9.115, 9.163], [8.636, 1.855, 6.317], [1.87, 9.994, 4.129], [8.796, 7.376, 4.64]]}}, "run_times": ["melt and quench on the learned potential PET-MAD-S 1.6 (with VASP's single points, to correct its pressure), 6 runs (100 to 103 atoms): 3,840 to 7,487 s each on 4 vCPUs (AMD EPYC, Intel Xeon).", "r²SCAN+rVV10 relaxation in VASP, 6 runs (100 to 103 atoms): 151 to 391 s each on 16 vCPUs (AMD EPYC, Intel Xeon).", "r²SCAN response to a field in VASP, 4 runs (103 atoms): 762 to 885 s each on 16 vCPUs (AMD EPYC).", "r²SCAN+rVV10 force constants in VASP, 4 runs (103 atoms): 312 to 561 s each on 16 vCPUs (AMD EPYC, Intel Xeon).", "r²SCAN+rVV10 elastic constants in VASP, with no result: 864 s on 16 vCPUs (AMD EPYC).", "HSE06 levels in VASP, 4 runs (103 atoms): 114 to 508 s each on 16 vCPUs (AMD EPYC).", "r²SCAN optical spectrum in VASP, 4 runs (103 atoms): 304 to 614 s each on 16 vCPUs (AMD EPYC, Intel Xeon).", "r²SCAN+rVV10 elastic constants in VASP, 5 runs (100 to 103 atoms): 662 to 899 s each on 16 vCPUs (AMD EPYC, Intel Xeon)."]}